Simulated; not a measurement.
{"formula": "CsLiHgTe2", "space_group": "I-4m2", "property": "point defect", "of": {"defect": "Ag on Hg's site"}, "method": {"name": "HSE06 supercell at one k-point, with the atoms held where r²SCAN+rVV10 left them after a search in PBEsol, and corrected for its size", "program": "VASP 6.6.1, with our DFT code for the band gap and the permittivities, and pydefect 0.10.1 for the correction", "known_error": "Only two deep acceptors' levels were checked, which were 0.06 and 0.13 eV deeper than measured; it binds localised holes less deeply than our study in r²SCAN, by up to 2 eV in the widest gaps."}, "notes": ["Charges from +1 to −3 were calculated, in a supercell of 50 atoms whose images lie 10.7 Å apart. There, at one mean-value k-point, away from Γ, VASP relaxed 19 defect structures with PBEsol, and then, with r²SCAN+rVV10, the best at each charge that the defect held. A relaxation stops, often at its first step in the second functional, once it is predicted to gain under 4 meV more in the first or 8 meV in the second, and that gain is counted. One that runs out of steps may have up to 50 meV left. The size correction (after Kumagai and Oba) uses a static permittivity of 10.1 to 13.8 by axis.", "Where Ag has a partly filled d or f shell, its levels are less sure, since its structures and spins come from semilocal functionals, and a hybrid too can misplace such a shell.", "Only the nearest neighbours are listed, so longer bonds may be left out.", "The remaining notes are on the crystal's structure and ground state.", "Without spin–orbit coupling, a narrow gap in r²SCAN+rVV10 of a compound of Sb, Te, Hg or Tl can be too wide as well as too narrow.", "With spin–orbit coupling a gap in r²SCAN+rVV10 is usually too narrow, so it needn't be nearer the real one than the gap without."], "caution": "Some of these results are doubtful; see the notes after them.", "structure": {"cell": {"a": 4.621, "c": 15.528}, "sites": [["Cs", "2a", 0, 0, 0], ["Li", "2c", 0, 0.5, 0.25], ["Hg", "2d", 0, 0.5, 0.75], ["Te", "4e", 0, 0, 0.3593]], "relaxed_in": "r²SCAN+rVV10", "starting_structure": "a guess, made by putting other elements into another crystal's structure, and relaxing or resizing it with learned potentials"}, "values": {"host_band_gap_eV": 1.5, "stable_charges": [1, -1], "further_charges_may_be_stable": true, "transition_levels": [{"charges": "+1/-1", "above_valence_band_eV": 0.12, "below_conduction_band_eV": 1.39}]}, "ground_state": {"method": "r²SCAN+rVV10", "program": "our DFT code", "energy_above_hull_meV_per_atom": 0, "magnetic_order": "none"}, "notes_on_the_results": {"notes": ["VASP then ran HSE06 on four of the defect's structures and on the perfect cell, with the atoms held. Those are the states that were stable in r²SCAN or might become so, with any other spin that lay lowest in PBEsol but that neither of the two could hold, and the hybrid hasn't tested any other charge. The valence-band top is the perfect cell's highest level, moved by r²SCAN's step from its k-point to the true top, and the gap of 1.5 eV is HSE06's by our DFT code. These values leave out spin–orbit coupling, which narrows the ground state's gap by 0.22 eV.", "As the Fermi level rises through the gap, the defect's charge goes from +1 to −1. (+1/−1) lies 0.12 eV above the valence-band top and 1.39 eV below the conduction-band bottom. It takes more than one electron at once, but there the charge 0 lies 0.04 eV higher, so near that a negative U isn't shown.", "Counting from the valence-band top, the study from r²SCAN+rVV10's energies, in the same gap, has (0/−1) at 0.26 eV. That study's energy at a charge of 0 isn't plain r²SCAN's, whose self-interaction tends to spread a carrier. The trapped hole's energy is taken from its orbital, as calculated in the same structure without that carrier.", "At a charge of −1, it has 4 Te at 2.85 Å and 4 Li at 3.16 Å, where Hg had 4 Te at 2.87 Å and 4 Li at 3.27 Å. At a charge of +1, it has 4 Te at 2.72 to 2.85 Å and 4 Li at 3.15 to 3.18 Å, where Hg had 4 Te at 2.87 Å and 4 Li at 3.27 Å, and lies 0.8 Å off the site, and 2 Te atoms have moved 0.8 to 0.9 Å towards the defect's site, and two Te have formed a bond of 2.96 Å.", "These further numbers aren't settled. Another state at a charge of 0 isn't counted, since a carrier has a wide orbital, which in so small a cell gains too much by exchange with itself. If it is counted, then by HSE06's own states, at +1, 0 and −1, (+1/0) lies 0.03 eV above the valence-band top, and (0/−1) lies 0.21 eV above the valence-band top. The energy of so spread a hole depends on the cell. At its one k-point, the perfect crystal's highest filled level lies 0.15 eV below the valence-band top, and the hole gains up to 0.08 eV by exchange with itself.", "No starting structure put a second hole into the first one's distortion, so a state with two may lie lower than any here, which would deepen its level or add one.", "The remaining notes are on the crystal's structure and ground state.", "Learned potentials relaxed some other structures of this formula and put them higher, and DFT didn't calculate them, so one may still be lower."]}, "run_times": {"this_property": ["Our DFT code, r²SCAN single point, 2 runs (5 atoms): 5 s (75 k-points) and 7 s (243 k-points) on 4 vCPUs (Intel Xeon).", "Our DFT code, r²SCAN single point with band energies, 3 runs (5 atoms): from 9 s (75 k-points, bands at 3 k-points) to 16 s (75 k-points, bands at 54 k-points) on 4 vCPUs (Intel Xeon), summing to 36 s.", "Our DFT code, HSE06 single point (5 atoms, 147 k-points): 51 s on 16 vCPUs (Intel Xeon).", "Our DFT code, r²SCAN DFPT Γ-point phonons, permittivity and Born charges with their ground state (5 atoms, 147 k-points, 588-point k-mesh for the density and further k-points of its own for the field's response): 61 s on 16 vCPUs (Intel Xeon).", "pydefect, finite-size charge corrections, 24 runs: 2 to 3 s each on 4 vCPUs (AMD EPYC), summing to 60 s.", "Its runs, timed or not, include those on the perfect crystal, and the semilocal search for the defect's structures."]}}